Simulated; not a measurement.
{"formula": "Sr2ZnAsP", "space_group": "Cmc2_1", "property": "dielectric response", "method": {"name": "r²SCAN perturbation theory for the field, and r²SCAN+rVV10 finite displacements for the vibrations, at 0 K", "program": "dft", "known_error": "In our tests against measurements, in r²SCAN, electronic permittivities of main-group and closed-shell compounds were typically 4% too high (65 crystals), and static ones under 20 were 4% off (85, mostly measured at room temperature)."}, "notes": ["In our tests on crystals that have gaps under 1.5 eV and no Pb or Bi, the electronic permittivity was up to 40% off.", "The indices and the reflectance, at normal incidence, hold well below the gap and above the vibrations, and the polarisability is by Clausius and Mossotti's relation. A single permittivity is a mean over directions, and the single index and the reflectance follow from the mean electronic permittivity. The principal indices are listed lowest first, and the birefringence is their spread.", "Tensors have x along a and y in the plane of a and b, and a Born tensor is that of the atom at its site's listed position, with a row for each direction of the field. An element's sites are numbered in the structure's order.", "The listed frequencies are harmonic, at Γ and transverse, with each degenerate set given once. Stability away from Γ wasn't calculated.", "The static permittivity is for a cell that keeps its shape, so it leaves out any part from a piezoelectric strain."], "caution": "Some of these results are doubtful; see the notes after them.", "values": {"static_permittivity": 17.4, "electronic_permittivity": 8.61, "ionic_permittivity": 8.75, "refractive_index": 2.93, "principal_refractive_indices": [2.895, 2.931, 2.976], "birefringence": 0.081, "reflectance_below_the_gap": 0.242, "electronic_polarisability_Å3_per_formula_unit": 22.1, "static_permittivity_tensor": [[14.7, 0, 0], [0, 18.7, 0], [0, 0, 18.7]], "electronic_permittivity_tensor": [[8.86, 0, 0], [0, 8.38, 0], [0, 0, 8.59]], "born_charges_e": [{"site": "Sr1", "mean": 2.01, "tensor": [[2.23, 0, 0], [0, 1.4, -0.06], [0, -0.13, 2.39]]}, {"site": "Sr2", "mean": 2.44, "tensor": [[2.18, 0, 0], [0, 3.18, -0.59], [0, -0.63, 1.95]]}, {"site": "Zn", "mean": 1.77, "tensor": [[2.1, 0, 0], [0, 1.47, -0.14], [0, 0.29, 1.74]]}, {"site": "As", "mean": -3.0, "tensor": [[-3.38, 0, 0], [0, -3.01, -0.22], [0, 0.01, -2.62]]}, {"site": "P", "mean": -3.21, "tensor": [[-3.13, 0, 0], [0, -3.04, 0.52], [0, 0.24, -3.46]]}], "infrared_active_frequencies_cm-1": [58, 66, 89, 91, 96, 107, 109, 124, 127, 143, 145, 166, 167, 176, 185, 191, 193, 220, 223, 228, 234, 265], "permittivity_that_each_adds": [1.3, 0.87, 0.03, 0.02, 0.01, 0.06, 0.04, 0.15, 0.24, 0.12, 1.05, 0.85, 0.09, 0.49, 0.43, 0.05, 0.83, 0.31, 0.03, 0.9, 0.86, 0.01], "other_optical_frequencies_cm-1": [79, 102, 129, 194, 228], "highest_polar_longitudinal_frequency_cm-1": 278}, "structure": {"cell": {"a": 4.272, "b": 16.475, "c": 7.34}, "sites": [["Sr", "4a", 0, 0.0316, 0], ["Sr", "4a", 0, 0.2026, 0.3164], ["Zn", "4a", 0, 0.4063, 0.1376], ["As", "4a", 0, 0.1667, 0.7267], ["P", "4a", 0, 0.4394, 0.7967]], "relaxed_in": "r²SCAN+rVV10", "starting_structure": "a calculated one from the Open Quantum Materials Database"}, "ground_state": {"method": "r²SCAN+rVV10", "program": "dft", "energy_above_hull_meV_per_atom": 9, "magnetic_order": "none"}, "notes_on_the_results": {"notes": ["The least direct gap is only 1.09 eV in r²SCAN+rVV10, whose gaps are usually too narrow, so the electronic permittivity and the figures that grow with it may be too large. In our tests r²SCAN's ε∞ was 7% above measurement in GaAs, but 29% in Cu₂O, whose band edge has d states.", "Of the 8.75 that the ions add to the mean permittivity, 1.30 comes from the vibration at 58 cm⁻¹ (kinetic energy 86% Zn), 1.05 from that at 145 cm⁻¹ (88% Sr) and 0.90 from that at 228 cm⁻¹ (78% P and 13% Sr). The polar vibrations' mean frequency, weighted by what each adds and taken over inverse squares, is 104 cm⁻¹.", "The lowest optical vibration's kinetic energy is 86% Zn, and the highest one's 97% P.", "The remaining notes are on the crystal's structure and ground state.", "Another structure of this formula, one from OQMD in space group Cmc2_1 too but with its atoms arranged differently, lies 9 meV per atom below the crystal.", "At its size, the gap in r²SCAN+rVV10 is typically 20 to 40% too narrow, by our tests, and can be under half the real one."]}, "run_times": {"this_property": ["r²SCAN+rVV10 finite-difference Γ-point phonons with their ground state (10 atoms, 120 k-points): 90 s on 16 vCPUs (AMD EPYC).", "r²SCAN DFPT permittivity and Born charges with their ground state (10 atoms, 120 k-points, 540-point k-mesh for the density and further k-points of its own for the field's response): 72 s on 16 vCPUs (AMD EPYC).", "Together these used 43 vCPU-minutes."]}}